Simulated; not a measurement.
{"material": "amorphous N₅₂Si₄₈ at 2.539 g/cm³", "family": "covalent amorphous films", "design": {"base": "Si", "second": "N", "second_percent": 52, "third": null, "third_percent": 0, "fourth": null, "fourth_percent": 0, "packing": 86}, "nominal_atomic_percent": {"N": 52.0, "Si": 48.0}, "method": "One cell of this glass, which learned potentials quenched from the melt and DFT then relaxed. One cell's values scatter about the glass's. Springs hindered gas molecules from forming while it was hot, and where there is Si they also hinder any O from bonding to C or H. The density is an input. So fast a quench leaves far more dangling bonds than a real film has, and the composition may really crystallise or unmix. VASP then calculated the cells in r²SCAN+rVV10 at one k-point, without spin. A cell counts as relaxed if no force is over 0.15 eV/Å. A learned potential proposes how the ions follow a strain or a field, and directions in which it slides are pinned. That can leave one cell's modulus a fifth too high. The moduli are Voigt's averages, an upper bound. Neighbours are counted within 0.4 Å of the sum of their covalent radii but not across four-membered rings, and their means are over the atoms other than hydrogen. The mean bond length averages each kind of bond's median, and leaves out bonds to hydrogen. The formation energy is from the elements' crystals and molecules, whose runs had their own cutoff and k-meshes, with no correction. The electrons' responses are plain r²SCAN's. The spectrum is of independent electrons on a finer mesh, with the empty bands raised by HSE06's shift. The index is at 633 nm, from ε∞ in a finite field, with that spectrum's dispersion. A defect's absorption can pull a cell's index below √ε∞.", "check_against_measurements": {"summary": "Against measurements on deposited films, at their measured densities, this method's mean error, and its root-mean-square error in a change, were: Young's modulus 15% high and 31% (9 cases, and 4 with no value); index 31% high and 76% (10 cases, and 7 with no value); dielectric constant κ 4% low and 23% (13 cases, and 1 with no value). Over amorphous materials of all sorts, they were 1% high and 2% for 50 bond lengths, and 1% high and 13% for 53 coordination numbers. The index did no better than predicting no change. No formation energy or thermal conductivity was compared.", "properties": {"Young's modulus": {"bar": "missed, with an error in a change of 31%, against a bar of 22% and 143% for predicting no change", "least_change_taken_as_resolved": "37%"}, "dielectric constant κ": {"bar": "missed, with an error in a change of 23%, against a bar of 15% and 40% for predicting no change", "least_change_taken_as_resolved": "27%"}, "mean bond length": {"bar": "missed, with an error in a change of 2.7% among films, against a bar of 2% and 22% for predicting no change", "least_change_taken_as_resolved": "4%"}, "mean coordination number": {"bar": "missed, with an error in a change of 13% (15% among films), against a bar of 10% and 69% for predicting no change", "least_change_taken_as_resolved": "17%"}}, "failed": {"refractive index": "an error in a change of 76%, against a bar of 3.5% and 18% for predicting no change"}}, "atoms_in_the_cell": {"N": 52, "Si": 48}, "density_g_per_cm3": 2.539, "youngs_modulus_gpa": 171.209, "mean_coordination": 3.4, "mean_bond_length_angstrom": 1.814, "formation_energy_ev_per_atom": -0.845, "pressure_gpa": -7.034, "static_dielectric_constant": 9.19, "refractive_index": 2.218, "bulk_modulus_gpa": 97.786, "shear_modulus_gpa": 70.854, "electronic_dielectric_constant": 4.981, "hse06_gap_between_levels_at_gamma_ev": 0.862, "failures": [], "structure_from_the_learned_potential": {"cubic_cell_side_angstrom": 11.074, "positions_angstrom": {"N": [[6.609, 9.889, 1.41], [9.742, 4.273, 6.582], [9.943, 7.142, 6.312], [1.306, 3.051, 9.938], [9.874, 4.207, 10.672], [0.976, 5.614, 7.457], [6.227, 1.706, 2.018], [9.421, 6.089, 1.887], [3.772, 6.001, 6.464], [9.772, 2.114, 8.726], [3.489, 1.531, 3.172], [6.025, 6.64, 8.61], [3.956, 2.224, 0.2], [8.706, 0.114, 1.744], [5.769, 4.028, 7.143], [10.523, 9.846, 5.522], [1.611, 8.507, 10.663], [1.088, 0.055, 7.442], [8.072, 4.457, 8.537], [6.108, 9.642, 8.461], [7.293, 4.289, 1.334], [7.648, 3.069, 4.07], [9.909, 10.012, 8.667], [3.239, 9.678, 8.568], [3.129, 1.44, 8.709], [9.232, 2.854, 2.042], [9.348, 1.375, 4.649], [3.204, 4.159, 8.044], [0.875, 8.362, 7.821], [1.113, 2.776, 7.014], [5.005, 5.46, 10.912], [4.892, 8.264, 10.621], [7.975, 0.047, 10.121], [7.943, 8.405, 4.921], [1.693, 3.696, 3.336], [4.371, 8.275, 2.378], [3.094, 6.887, 9.036], [9.918, 6.842, 9.061], [2.99, 0.809, 6.025], [8.864, 8.657, 0.049], [3.458, 6.033, 3.795], [3.803, 3.483, 5.144], [7.811, 2.107, 6.764], [5.894, 1.64, 8.719], [7.123, 0.023, 4.084], [7.985, 6.067, 10.729], [0.275, 1.068, 2.827], [10.397, 1.25, 10.974], [5.074, 11.014, 10.31], [5.672, 1.572, 5.639], [6.74, 7.151, 1.453], [4.329, 3.937, 2.261]], "Si": [[9.012, 5.717, 5.75], [9.544, 0.518, 9.509], [8.102, 10.146, 0.495], [4.691, 9.582, 9.512], [10.676, 2.747, 10.106], [9.441, 2.912, 3.89], [0.022, 9.834, 7.325], [4.056, 1.72, 4.985], [2.328, 3.031, 0.321], [3.288, 6.89, 2.263], [3.698, 4.907, 0.898], [0.294, 4.376, 4.137], [1.247, 8.286, 1.133], [6.49, 0.096, 9.276], [4.452, 1.444, 9.809], [1.281, 1.244, 6.166], [4.695, 6.75, 9.765], [10.978, 6.947, 7.674], [6.562, 5.63, 0.567], [10.016, 1.235, 1.591], [4.475, 8.945, 4.045], [8.883, 3.129, 7.607], [7.323, 2.989, 2.4], [2.664, 5.78, 7.804], [6.92, 7.219, 5.932], [6.748, 9.487, 4.414], [6.964, 8.156, 8.139], [10.029, 6.326, 3.562], [5.624, 8.454, 1.181], [2.131, 8.4, 9.063], [8.411, 7.191, 0.896], [7.051, 0.2, 2.388], [9.066, 5.398, 9.625], [4.538, 2.222, 1.888], [10.777, 0.461, 4.61], [9.098, 8.458, 9.325], [9.052, 4.465, 1.116], [6.726, 5.251, 7.818], [7.48, 1.577, 5.072], [0.404, 4.262, 6.454], [2.788, 0.071, 7.708], [9.736, 8.326, 5.028], [4.329, 6.852, 5.096], [3.325, 4.279, 3.682], [6.159, 2.307, 7.146], [2.16, 2.861, 8.432], [4.177, 4.32, 6.595], [1.772, 2.088, 2.575]]}}, "structure_relaxed_by_dft": {"cubic_cell_side_angstrom": 11.074, "positions_angstrom": {"N": [[6.613, 9.873, 1.41], [9.75, 4.267, 6.604], [10.008, 7.13, 6.283], [1.332, 3.037, 9.946], [9.888, 4.193, 10.658], [0.985, 5.597, 7.458], [6.224, 1.702, 2.03], [9.417, 6.092, 1.879], [3.784, 5.997, 6.457], [9.797, 2.102, 8.718], [3.482, 1.546, 3.165], [6.038, 6.61, 8.658], [3.946, 2.193, 0.197], [8.699, 0.125, 1.732], [5.769, 3.992, 7.153], [10.511, 9.857, 5.535], [1.581, 8.655, 10.644], [1.098, 0.045, 7.431], [8.072, 4.429, 8.544], [6.13, 9.6, 8.465], [7.287, 4.285, 1.339], [7.669, 3.053, 4.056], [9.908, 9.998, 8.659], [3.265, 9.667, 8.537], [3.137, 1.423, 8.705], [9.237, 2.857, 2.02], [9.365, 1.38, 4.648], [3.215, 4.153, 8.037], [0.891, 8.36, 7.82], [1.122, 2.77, 7.007], [4.984, 5.434, 10.915], [4.894, 8.253, 10.624], [7.984, 0.049, 10.115], [7.901, 8.4, 4.979], [1.704, 3.701, 3.362], [4.315, 8.305, 2.354], [3.09, 6.886, 9.041], [9.916, 6.833, 9.038], [2.998, 0.837, 6.038], [8.833, 8.645, 0.025], [3.481, 6.037, 3.797], [3.825, 3.474, 5.136], [7.826, 2.077, 6.761], [5.9, 1.613, 8.712], [7.145, 11.065, 4.088], [8.005, 6.009, 10.752], [0.281, 1.09, 2.846], [10.399, 1.241, 10.969], [5.084, 10.993, 10.304], [5.689, 1.559, 5.623], [6.729, 7.149, 1.425], [4.335, 3.932, 2.261]], "Si": [[9.043, 5.714, 5.777], [9.556, 0.505, 9.506], [8.094, 10.14, 0.49], [4.698, 9.558, 9.509], [10.699, 2.732, 10.105], [9.453, 2.918, 3.866], [0.034, 9.822, 7.332], [4.066, 1.709, 4.969], [2.378, 3.078, 0.32], [3.075, 6.98, 2.273], [3.665, 5.004, 0.979], [0.304, 4.401, 4.127], [1.207, 8.664, 1.154], [6.498, 0.063, 9.269], [4.452, 1.419, 9.812], [1.286, 1.233, 6.164], [4.677, 6.744, 9.795], [11.008, 6.947, 7.669], [6.533, 5.615, 0.574], [10.02, 1.226, 1.59], [4.32, 9.051, 4.034], [8.889, 3.104, 7.609], [7.321, 2.983, 2.392], [2.682, 5.785, 7.795], [6.944, 7.118, 5.917], [6.688, 9.457, 4.399], [6.98, 8.104, 8.113], [10.041, 6.335, 3.529], [5.578, 8.443, 1.211], [2.13, 8.42, 9.095], [8.393, 7.186, 0.884], [7.047, 0.185, 2.393], [9.084, 5.388, 9.616], [4.539, 2.225, 1.882], [10.787, 0.457, 4.6], [9.08, 8.448, 9.306], [9.033, 4.491, 1.081], [6.678, 5.186, 7.918], [7.5, 1.557, 5.063], [0.422, 4.258, 6.45], [2.803, 0.059, 7.699], [9.711, 8.337, 5.051], [4.345, 6.887, 5.069], [3.358, 4.312, 3.689], [6.17, 2.27, 7.143], [2.18, 2.85, 8.428], [4.186, 4.322, 6.58], [1.795, 2.097, 2.594]]}}, "run_times": ["melt and quenches on learned NEPs in LAMMPS, and an anneal on PET-MAD-S 1.6, 6 runs (100 atoms): 4,591 to 4,750 s each on 4 vCPUs (AMD EPYC).", "r²SCAN+rVV10 relaxation in VASP, 6 runs (100 atoms): 334 to 991 s each on 16 vCPUs (AMD EPYC, Intel Xeon).", "r²SCAN response to a field in VASP, 4 runs (100 atoms): 659 to 1,736 s each on 16 vCPUs (AMD EPYC, Intel Xeon).", "r²SCAN response to a field in VASP (again, by damped steps, as the Born charges had missed their sum rule), 4 runs (100 atoms): 4,770 to 8,720 s each on 16 vCPUs (AMD EPYC).", "r²SCAN+rVV10 force constants in VASP, 4 runs (100 atoms): 505 to 820 s each on 16 vCPUs (AMD EPYC, Intel Xeon).", "r²SCAN+rVV10 elastic constants in VASP, 6 runs (100 atoms): 806 to 1,452 s each on 16 vCPUs (AMD EPYC, Intel Xeon).", "HSE06 levels in VASP, 4 runs (100 atoms): 100 to 123 s each on 16 vCPUs (AMD EPYC, Intel Xeon).", "r²SCAN optical spectrum in VASP, 4 runs (100 atoms): 367 to 553 s each on 16 vCPUs (AMD EPYC, Intel Xeon)."]}